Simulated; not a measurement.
{"material": "amorphous SiO₂/largely crystalline HfO₂ with an oxide layer of Pr", "family": "dipole layers between amorphous silica and largely crystalline hafnia", "design": {"dopant": "Pr", "codopant": null, "share": 50}, "added_cations_1e14_per_cm2": {"Pr": 7.26}, "method": "Learned potentials made this structure. NEP89 quenched the two films, and PET-MAD relaxed them, and then, with every mass set to 25 u, melted the middle of the stack at 5000 K, held it at 3200 K for 4.5 ps, cooled it to 1400 K in 9 ps and then to 100 K, and relaxed it. r²SCAN in our DFT code at 500 eV (PAW, Γ point, dipole correction) then relaxed it for up to 12 steps, towards 0.12 eV/Å. Atoms tagged 0 stayed where the potentials put them, and those tagged 2 moved as one body. The undoped stacks' and crystalline oxides' values were calculated beforehand in our DFT code, with the same PAW files. A threshold shift is the vacuum step of a blank, which is the same stack with a layer of HfO₂, less this stack's. The learned potential is poor for open 4f shells, so it melted La in place of Pr, and only the DFT relaxation tells the two apart. There Pr is trivalent, with its 4f electrons held in the core, so their levels are left out of the gap.", "check_against_measurements": "This method missed its check: for six elements, differences between mean shifts were 0.32 V off, where 0.25 was allowed and predicting no change gives 0.44. That supports a large change's direction, and not its size. The other quantities are unchecked. No measured shift was compared for Pr.", "limits": "There is no silicon channel, gate metal or fixed charge, and the layer was put at the interface by hand. The potentials have no explicit long-range electrostatics. PET-MAD's energies favour large dipoles more than r²SCAN's do, so it probably exaggerates differences between layers. The slab's free faces can set its gap. The melt's height is fixed by an assumed volume for each oxide, which the added thickness mostly repeats.", "note": "This is one small glass. Its step scatters from glass to glass by 0.6 to 1.2 V, depending on the layer, so only the mean of many is a prediction. A state's shares are as our DFT code divides it among the atoms, and another division would give other shares.", "caution": "Some of these results are doubtful; see the notes after them.", "zero_of_the_shifts": "The blank only adds HfO₂ to HfO₂, which should shift nothing, yet its vacuum step lies 0.26 ± 0.05 V from that of the stack with no layer, for an unknown cause. So the zero of these shifts is unsure by about that much, and those from the blank were mostly more negative than the measured ones.", "threshold_shift_of_all_cells_V": {"mean": -0.682, "standard_error": 0.071, "cells": 128, "mean_from_the_stack_with_no_layer": -0.417}, "r2SCAN": {"vacuum_step_hafnia_less_silica_eV": -0.716, "slab_gap_eV": 3.889, "highest_filled_state_shares": {"O": 0.96, "Si": 0.0, "Hf": 0.04, "Pr": 0.0}, "lowest_empty_state_shares": {"O": 0.53, "Si": 0.03, "Hf": 0.11, "Pr": 0.33}, "threshold_shift_V": -1.138, "largest_force_left_eV_per_angstrom": 0.094, "dopants": {"Pr": {"effective_coordination_number": 5.6, "oxygen_bond_angstrom": 2.422, "share_of_its_oxygens_on_Si": 0.45, "share_of_its_oxygens_on_Hf": 0.76}}, "Si_O_Si_bridges": 39, "oxygens_on_one_Si": 18, "O_O_bonds": 0}, "structure_from_the_learned_potentials": {"cell_angstrom": [10.5, 10.5, 30.0], "elements": "O O O O O O O O O O Si O O Si O Si O Si Si Si O O Si O Si Si O O O O O O O O O Si Si Si Si O O O O Si Si Si Si O O O O O O Si O Si Si Si O Si Si O O O Si O O O O O O O Hf O O Hf O O O Hf Hf O Hf O Hf Hf Hf Hf O Hf O O Hf O O O Hf Hf Hf O O O O O O O O O O O O Hf Hf O Hf Hf O O O Hf O O Hf O O O O O Hf O O O O O O Hf O O Hf O O O O Hf Pr Pr Pr O O O Pr O Pr O O Pr O O Pr O O O Pr O", "tags": "00000010100110011001011100111000000101111111001101010010101110101011111111121122221111221121212211222221111222121122121111112121212212212211222211111111111111111111", "positions_angstrom": [[5.554, 1.892, 6.429], [6.562, 4.452, 5.92], [10.26, 9.547, 7.866], [0.335, 1.472, 8.985], [4.855, 10.169, 7.793], [3.696, 0.195, 5.452], [9.684, 2.554, 11.301], [0.95, 10.071, 5.539], [7.483, 4.002, 14.814], [6.982, 8.707, 7.894], [5.445, 3.518, 6.723], [5.848, 2.202, 16.496], [1.401, 8.242, 12.488], [2.313, 3.588, 6.356], [0.058, 5.784, 8.132], [3.41, 7.246, 9.676], [2.494, 0.05, 11.954], [0.138, 5.9, 6.517], [1.889, 1.726, 8.588], [10.33, 1.999, 17.315], [4.656, 7.613, 8.698], [2.306, 6.31, 9.011], [4.388, 1.487, 16.147], [7.954, 3.487, 9.594], [2.177, 0.62, 5.913], [10.296, 10.442, 9.195], [6.231, 5.977, 15.895], [0.084, 6.687, 10.554], [7.075, 1.715, 11.259], [8.821, 9.131, 5.836], [3.919, 3.954, 6.265], [5.776, 3.847, 8.313], [0.394, 7.495, 6.167], [2.238, 0.575, 7.521], [6.264, 9.827, 5.653], [6.607, 9.015, 11.569], [7.304, 8.705, 6.281], [2.92, 1.518, 11.45], [0.841, 5.769, 9.513], [1.812, 2.593, 12.046], [8.781, 0.621, 9.658], [6.446, 5.593, 10.406], [2.813, 8.649, 10.208], [5.417, 6.163, 11.548], [7.601, 5.665, 6.363], [6.919, 4.729, 9.117], [5.952, 1.31, 12.335], [5.965, 8.644, 17.1], [7.612, 5.646, 7.985], [3.946, 6.391, 10.934], [9.173, 5.46, 5.916], [10.465, 7.841, 14.817], [2.057, 3.175, 7.904], [10.387, 9.056, 6.323], [0.459, 9.71, 10.455], [5.102, 0.3, 6.309], [7.699, 5.535, 15.3], [5.566, 8.991, 8.659], [0.952, 4.267, 10.177], [1.774, 9.245, 11.298], [8.403, 2.086, 10.364], [7.103, 7.134, 5.826], [5.89, 7.634, 12.108], [1.957, 2.213, 5.49], [0.476, 3.532, 11.527], [1.336, 4.87, 6.006], [5.957, 9.429, 10.153], [5.184, 5.204, 12.781], [4.437, 1.809, 11.952], [0.258, 4.472, 12.824], [6.279, 2.026, 13.736], [6.018, 10.18, 12.594], [10.185, 6.829, 16.697], [9.869, 2.182, 18.828], [3.591, 0.895, 17.464], [1.352, 7.197, 23.015], [1.185, 7.468, 20.898], [4.757, 0.093, 15.374], [8.351, 5.832, 24.491], [10.102, 4.532, 24.12], [4.854, 1.948, 23.018], [4.854, 5.829, 24.487], [2.999, 1.209, 19.67], [1.794, 10.117, 19.489], [4.874, 6.679, 17.324], [2.177, 4.702, 17.624], [6.6, 9.781, 24.117], [6.604, 4.536, 24.118], [8.164, 0.12, 15.042], [6.818, 5.84, 20.44], [6.6, 8.308, 22.725], [1.218, 1.86, 20.864], [1.351, 1.946, 23.019], [4.522, 10.383, 19.826], [1.35, 8.637, 24.54], [8.349, 0.579, 24.494], [7.524, 1.966, 15.342], [10.252, 6.312, 20.123], [10.099, 9.783, 24.118], [3.102, 3.058, 22.734], [10.102, 3.058, 22.732], [8.348, 8.638, 24.537], [4.855, 3.389, 24.544], [8.787, 5.536, 16.49], [1.176, 5.591, 15.794], [8.743, 4.742, 20.118], [0.329, 0.842, 14.304], [4.848, 0.579, 24.49], [10.102, 8.308, 22.728], [3.101, 8.31, 22.728], [7.947, 6.599, 14.121], [8.351, 7.196, 23.013], [3.538, 9.425, 16.583], [2.972, 3.205, 18.949], [4.85, 7.197, 23.013], [3.103, 4.532, 24.12], [3.606, 5.658, 18.902], [1.352, 5.828, 24.488], [1.132, 2.944, 17.001], [10.075, 3.252, 20.508], [9.604, 7.66, 18.604], [1.788, 9.226, 15.788], [3.789, 4.317, 20.432], [7.896, 10.032, 19.24], [8.352, 3.389, 24.544], [0.778, 5.98, 18.248], [10.099, 5.78, 22.532], [5.036, 6.891, 20.936], [8.352, 1.946, 23.02], [8.655, 8.47, 16.443], [1.351, 3.386, 24.548], [3.094, 0.531, 22.533], [5.71, 4.23, 20.061], [3.102, 5.781, 22.534], [10.097, 0.53, 22.535], [7.695, 8.381, 18.219], [4.851, 8.637, 24.541], [6.599, 0.531, 22.534], [10.222, 9.894, 15.428], [4.222, 7.856, 15.384], [1.348, 0.578, 24.492], [6.603, 5.781, 22.53], [6.604, 3.059, 22.731], [3.1, 9.784, 24.118], [10.15, 10.344, 20.198], [3.277, 8.324, 20.176], [9.63, 7.14, 12.481], [8.152, 8.803, 11.843], [4.416, 2.249, 20.868], [10.479, 0.383, 17.163], [5.032, 4.145, 14.659], [3.45, 2.468, 15.261], [2.237, 7.18, 14.402], [9.272, 2.501, 16.181], [8.516, 1.864, 20.965], [6.451, 1.249, 20.024], [3.451, 7.995, 17.916], [3.709, 5.239, 16.373], [6.595, 8.689, 14.858], [6.541, 6.683, 18.618], [2.884, 1.605, 9.848], [0.989, 4.623, 20.375], [1.029, 2.903, 14.567], [8.384, 7.178, 20.873]]}, "structure_after_r2SCAN": {"cell_angstrom": [10.5, 10.5, 30.0], "elements": "O O O O O O O O O O Si O O Si O Si O Si Si Si O O Si O Si Si O O O O O O O O O Si Si Si Si O O O O Si Si Si Si O O O O O O Si O Si Si Si O Si Si O O O Si O O O O O O O Hf O O Hf O O O Hf Hf O Hf O Hf Hf Hf Hf O Hf O O Hf O O O Hf Hf Hf O O O O O O O O O O O O Hf Hf O Hf Hf O O O Hf O O Hf O O O O O Hf O O O O O O Hf O O Hf O O O O Hf Pr Pr Pr O O O Pr O Pr O O Pr O O Pr O O O Pr O", "tags": "00000010100110011001011100111000000101111111001101010010101110101011111111121122221111221121212211222221111222121122121111112121212212212211222211111111111111111111", "positions_angstrom": [[5.554, 1.892, 6.429], [6.562, 4.452, 5.92], [10.26, 9.547, 7.866], [0.335, 1.472, 8.985], [4.855, 10.169, 7.793], [3.696, 0.195, 5.452], [9.698, 2.561, 11.308], [0.95, 10.071, 5.539], [7.63, 4.006, 14.788], [6.982, 8.707, 7.894], [5.445, 3.518, 6.723], [5.996, 2.188, 16.453], [1.464, 8.238, 12.458], [2.313, 3.588, 6.356], [0.058, 5.784, 8.132], [3.408, 7.245, 9.668], [2.539, 0.044, 11.928], [0.138, 5.9, 6.517], [1.889, 1.726, 8.588], [10.476, 1.996, 17.327], [4.656, 7.613, 8.698], [2.315, 6.281, 9.022], [4.536, 1.453, 16.136], [7.968, 3.495, 9.586], [2.177, 0.62, 5.913], [10.296, 10.442, 9.195], [6.413, 5.972, 15.907], [0.084, 6.658, 10.561], [7.092, 1.717, 11.248], [8.821, 9.131, 5.836], [3.919, 3.954, 6.265], [5.776, 3.847, 8.313], [0.394, 7.495, 6.167], [2.238, 0.575, 7.521], [6.264, 9.827, 5.653], [6.628, 9.006, 11.579], [7.304, 8.705, 6.281], [2.963, 1.516, 11.44], [0.842, 5.75, 9.522], [1.856, 2.58, 12.051], [8.789, 0.625, 9.654], [6.408, 5.551, 10.422], [2.81, 8.663, 10.15], [5.402, 6.154, 11.581], [7.601, 5.665, 6.363], [6.919, 4.729, 9.117], [5.993, 1.308, 12.347], [6.134, 8.609, 17.144], [7.612, 5.646, 7.985], [3.946, 6.433, 10.95], [9.173, 5.46, 5.916], [10.589, 7.855, 14.796], [2.057, 3.175, 7.904], [10.387, 9.056, 6.323], [0.468, 9.716, 10.455], [5.102, 0.3, 6.309], [7.868, 5.539, 15.28], [5.566, 8.991, 8.659], [0.96, 4.251, 10.194], [1.804, 9.254, 11.269], [8.42, 2.094, 10.366], [7.103, 7.134, 5.826], [5.931, 7.616, 12.122], [1.957, 2.213, 5.49], [0.506, 3.516, 11.556], [1.336, 4.87, 6.006], [5.97, 9.411, 10.158], [5.108, 5.23, 12.831], [4.478, 1.796, 11.948], [0.322, 4.427, 12.878], [6.36, 2.041, 13.73], [6.058, 10.176, 12.609], [10.379, 6.841, 16.701], [10.058, 2.171, 18.858], [3.765, 0.873, 17.475], [1.531, 7.146, 23.05], [1.35, 7.412, 20.935], [4.894, 0.05, 15.383], [8.531, 5.78, 24.526], [10.282, 4.481, 24.155], [5.034, 1.897, 23.053], [5.034, 5.778, 24.522], [3.177, 1.138, 19.689], [1.967, 10.07, 19.493], [5.066, 6.634, 17.38], [2.361, 4.672, 17.673], [6.78, 9.73, 24.152], [6.784, 4.484, 24.153], [8.277, 0.1, 15.027], [6.982, 5.802, 20.479], [6.78, 8.257, 22.76], [1.391, 1.81, 20.893], [1.53, 1.895, 23.054], [4.672, 10.295, 19.871], [1.53, 8.586, 24.575], [8.529, 0.528, 24.53], [7.67, 1.957, 15.306], [10.418, 6.28, 20.135], [10.279, 9.732, 24.153], [3.282, 3.007, 22.769], [10.282, 3.007, 22.767], [8.528, 8.587, 24.572], [5.035, 3.337, 24.579], [8.999, 5.539, 16.428], [1.414, 5.636, 15.801], [8.922, 4.713, 20.173], [0.464, 0.842, 14.349], [5.028, 0.528, 24.525], [10.282, 8.257, 22.763], [3.281, 8.258, 22.763], [8.069, 6.619, 14.106], [8.531, 7.145, 23.048], [3.701, 9.375, 16.631], [3.127, 3.158, 18.984], [5.03, 7.146, 23.048], [3.282, 4.481, 24.155], [3.725, 5.636, 18.994], [1.532, 5.776, 24.523], [1.273, 2.944, 16.99], [10.256, 3.227, 20.553], [9.786, 7.647, 18.618], [1.921, 9.157, 15.869], [3.93, 4.25, 20.48], [8.06, 10.006, 19.259], [8.532, 3.338, 24.58], [0.904, 5.909, 18.255], [10.279, 5.728, 22.567], [5.236, 6.899, 20.971], [8.532, 1.895, 23.055], [8.806, 8.457, 16.465], [1.531, 3.335, 24.582], [3.274, 0.479, 22.568], [5.857, 4.204, 20.111], [3.281, 5.73, 22.569], [10.277, 0.479, 22.57], [7.867, 8.346, 18.25], [5.031, 8.586, 24.576], [6.778, 0.48, 22.569], [10.354, 9.901, 15.456], [4.379, 7.846, 15.416], [1.528, 0.527, 24.527], [6.783, 5.73, 22.565], [6.784, 3.008, 22.766], [3.28, 9.733, 24.153], [10.31, 10.372, 20.201], [3.422, 8.253, 20.213], [9.715, 7.253, 12.508], [8.179, 8.816, 11.846], [4.585, 2.184, 20.902], [10.625, 0.378, 17.188], [5.221, 4.138, 14.734], [3.605, 2.457, 15.252], [2.375, 7.247, 14.398], [9.386, 2.483, 16.218], [8.714, 1.812, 21.001], [6.623, 1.141, 20.155], [3.66, 7.95, 17.963], [3.941, 5.155, 16.468], [6.74, 8.665, 14.899], [6.734, 6.622, 18.638], [2.899, 1.614, 9.836], [1.169, 4.591, 20.416], [1.197, 2.932, 14.584], [8.548, 7.146, 20.902]]}, "notes_on_the_results": {"known_limit": "Where our DFT code holds a lanthanide's 4f shell in the core, it uses pslibrary's PAW files with an added f projector. That projector was set by agreement with VASP, so a repeat in VASP isn't wholly independent. "}, "run_times": ["melt and quench of 2 cells with the learned potential PET-MAD, 64 runs (164 atoms): 1,977 to 4,476 s each on 4 vCPUs (AMD EPYC, Intel Xeon).", "r²SCAN relaxation in our DFT code, 128 runs (164 atoms): 141 to 1,120 s each on 16 vCPUs (AMD EPYC, Intel Xeon).", "HSE06 single point in our DFT code, 4 runs (164 atoms): 504 to 854 s each on 16 vCPUs (AMD EPYC, Intel Xeon)."]}